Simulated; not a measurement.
{"series": "Splitting the dimer of MH2(NMe2), in the gas", "what_changes": "the central atom, M", "about": "These values are gathered from the members' own records, and the series may have further members that aren't given here. A pair of members is compared in the methods that have both. The methods disagree on it if two put it in opposite orders, each by more than any stated margin, and it's otherwise too close to tell if one is within that margin. Signs are counted likewise. A percentage is null where the mean size is within the margin. Agreement between methods doesn't show that they're right.", "quantities": [{"quantity": "the reaction's enthalpy at 298 K, in kJ/mol", "methods_and_checks": ["Single points, in Gaussian bases, on PBE0-D3(BJ) structures, with shared vibrational and spin–orbit terms. CCSD(T) is in a triple-zeta basis, with MP2's correction to quadruple zeta. A member may never have been made. The check that follows covers only the members that are marked as within it. On 20 measured enthalpies of splitting dimers (halides of Li, Na, K, Al, Ga, In, Sn and Fe, and Al2Me6), ωB97M-V is off by a mean of 5 kJ/mol (3.1%), and passes the marks that were set beforehand."], "members": [{"member": "BH2(NMe2)", "note": "The dimer is bridged by 2 NMe2.", "ωB97M-V": 80.6, "PBE0-D3(BJ)": 86.4, "r²SCAN-D4": 76.0, "ωB97M(2)": 82.8, "CCSD(T)": 83.5}, {"member": "AlH2(NMe2)", "note": "The dimer is bridged by 2 NMe2.", "ωB97M-V": 228.9, "PBE0-D3(BJ)": 230.1, "r²SCAN-D4": 227.6, "ωB97M(2)": 227.3, "CCSD(T)": 229.3}, {"member": "GaH2(NMe2)", "note": "The dimer is bridged by 2 NMe2.", "ωB97M-V": 187.6, "PBE0-D3(BJ)": 183.2, "r²SCAN-D4": 184.9, "ωB97M(2)": 191.9, "CCSD(T)": 195.6}, {"member": "InH2(NMe2)", "note": "The dimer is bridged by 2 NMe2.", "ωB97M-V": 202.1, "PBE0-D3(BJ)": 191.9, "r²SCAN-D4": 194.7, "ωB97M(2)": 205.5, "CCSD(T)": 206.9}], "agreement": {"margin": 4.0, "all methods": {"on_each_member's_sign": {"agree": 4, "disagree": 0}, "on_each_pair's_order": {"agree": 6, "disagree": 0}}, "PBE0-D3(BJ) against ωB97M-V": {"on_each_member's_sign": {"agree": 4, "disagree": 0}, "on_each_pair's_order": {"agree": 6, "disagree": 0}, "mean_difference": -1.9, "mean_absolute_difference_as_percent_of_the_mean_size": 3.1, "mean_absolute_difference_in_changes_between_members_as_percent_of_their_mean_size": 11.7}, "r²SCAN-D4 against ωB97M-V": {"on_each_member's_sign": {"agree": 4, "disagree": 0}, "on_each_pair's_order": {"agree": 6, "disagree": 0}, "mean_difference": -4.0, "mean_absolute_difference_as_percent_of_the_mean_size": 2.3, "mean_absolute_difference_in_changes_between_members_as_percent_of_their_mean_size": 4.4}, "ωB97M(2) against ωB97M-V": {"on_each_member's_sign": {"agree": 4, "disagree": 0}, "on_each_pair's_order": {"agree": 6, "disagree": 0}, "mean_difference": 2.08, "mean_absolute_difference_as_percent_of_the_mean_size": 1.6, "mean_absolute_difference_in_changes_between_members_as_percent_of_their_mean_size": 4.1}, "CCSD(T) against ωB97M-V": {"on_each_member's_sign": {"agree": 4, "disagree": 0}, "on_each_pair's_order": {"agree": 6, "disagree": 0}, "mean_difference": 4.03, "mean_absolute_difference_as_percent_of_the_mean_size": 2.3, "mean_absolute_difference_in_changes_between_members_as_percent_of_their_mean_size": 5.4}}}]}